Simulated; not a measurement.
{"material": "amorphous Al₀.₆Sc₀.₄O₁.₅ on GaSb", "family": "amorphous insulators on silicon, germanium and other cubic channels", "design": {"channel": "GaSb", "host": "Al", "guest": "Sc", "share": 0.4, "nitrogen": 0}, "what": "one periodic stack of amorphous Al₀.₆Sc₀.₄O₁.₅ and GaSb(001), with two interfaces", "formula": "Al42Ga48Sc28O117Sb40", "method": "A stack is periodic, with two abrupt interfaces on GaSb(001), and has no native oxide, interlayer, hydrogen or fixed charge. Both of the channel's faces end in Ga. The insulator has just enough extra anions to take the electrons of the faces' cut bonds. The insulator was melted and quenched between the faces by the learned potential PET-MAD, with every mass set to 25 u, under restraints that keep the channel whole, its back bonds free of anions, the anions apart and the film unpolarised. Then r²SCAN relaxed it for up to about eight steps at one k-point, with the channel's inner planes held, and lined up the two sides by the potentials at their atoms. The insulator's edges are medians over 6 cells of the glass alone, which PET-MAD quenched and r²SCAN relaxed. They are from PBE0 with 1/ε∞ of exact exchange, in one snapshot of PET-MAD's zero-point and 300 K vibrations. The channel's edges are HSE06's at r²SCAN's lattice, with the valence edge raised as spin–orbit coupling raises r²SCAN's. The code is our DFT code, but for the channel's lattice and spin–orbit shift and the glass's ε∞, which are VASP's.", "check_against_measurements": {"summary": "This method failed its check, against internal photoemission from one group on 12 channels and photoemission from seven groups on silicon. Between channels, a change in the insulator's conduction edge over the channel's valence edge was 0.68 eV off (root mean square), where 0.5 was allowed and predicting no change gives 0.70. A change of insulator was 0.69 eV off for electrons, against 0.64, and 0.87 for holes, against 0.92. Without silica, both were about twice as far off as predicting no change. Against internal photoemission, the conduction edges of insulators other than silica lay 0.5 eV too low on silicon, on average, and 0.5 eV too high on germanium. Barriers for holes were 0.7 eV too high on average, and Al₂O₃'s and HfO₂'s on silicon 0.9 to 2.3 eV too high. Nine of the alloy channels weren't compared, SiGe among them. The channel's gap, which the barrier for electrons subtracts, is unchecked, as are the density, the permittivity and the bonds.", "properties": {}}, "caveats": ["The potential feels no long-range field, and it sets where the ions near the interface end up, and so the interface's dipole. Melting eight pairs again in r²SCAN moved their mean barriers by up to 0.7 eV, and the standard errors leave that out.", "A stack has a gap if r²SCAN gives it over 0.3 eV at its one k-point. The others are averaged in, and the mean is unsound if they are the majority.", "By our own rule, a cell is partly crystallised if its cations' strongest Bragg peak is over half a perfect crystal's. Glassy ones have 0.15 to 0.4 of it, and some lie between.", "The hybrid's gaps of these glasses can miss those of real films by about 2 eV either way. Silica's is 9.9 eV against a measured 8.9 (Afanas'ev and Stesmans, 2000)."], "against_photoemission": "This very pair wasn't compared. In the check's Al₂O₃ on GaSb, the insulator's conduction edge over the channel's valence edge is within 0.1 eV of one group's measured value, and the barrier for holes is 1.14 eV above what follows from that group's gap of the insulator. This design may miss by another amount.", "this_stack": {"electron_barrier_ev": 2.612, "hole_barrier_ev": 3.387, "r2scan_gap_at_one_k_point_ev": 1.077}, "mean_of_all_stacks": {"electron_barrier_ev": 2.266, "hole_barrier_ev": 3.733, "percent_with_a_gap": 100.0}, "partly_crystallised": false, "strongest_bragg_peak_of_the_cations": 0.171, "mean_atom_of_the_channel_faces": {"bonds_to_insulator_anions": 1.938, "bonds_to_insulator_cations": 0.188, "bonds_along_the_face": 0.0, "share_with_under_four_bonds": 0.125}, "largest_force_left_ev_angstrom": 0.064, "quench_ps": 13.8, "structure_from_learned_potential": {"lattice_angstrom": [[12.272, 0.0, 0.0], [0.0, 12.272, 0.0], [0.0, 0.0, 33.483]], "sites_fractional": [["Ga", 0.0129, 0.0415, 0.4593], ["Ga", 0.2112, 0.226, 0.4648], ["Ga", 0.9613, 0.4999, 0.4607], ["Ga", 0.263, 0.7833, 0.4604], ["Ga", 0.4755, 0.9772, 0.4568], ["Ga", 0.7508, 0.309, 0.4682], ["Ga", 0.5077, 0.6076, 0.4639], ["Ga", 0.7429, 0.7588, 0.451], ["Sb", 0.1146, 0.3791, 0.4188], ["Sb", 0.3665, 0.1308, 0.4169], ["Sb", 0.1198, 0.8898, 0.4153], ["Sb", 0.3616, 0.6429, 0.4096], ["Sb", 0.6055, 0.4011, 0.42], ["Sb", 0.8611, 0.1466, 0.4185], ["Sb", 0.621, 0.8873, 0.4081], ["Sb", 0.8737, 0.6336, 0.4094], ["Ga", 0.9982, 0.2527, 0.3692], ["Ga", 0.2521, 0.0029, 0.3677], ["Ga", 0.0056, 0.7566, 0.367], ["Ga", 0.2447, 0.4941, 0.3687], ["Ga", 0.5025, 0.2565, 0.3711], ["Ga", 0.7562, 0.0112, 0.3674], ["Ga", 0.5015, 0.7531, 0.3646], ["Ga", 0.7441, 0.497, 0.3686], ["Sb", 0.125, 0.125, 0.3207], ["Sb", 0.375, 0.375, 0.3207], ["Sb", 0.125, 0.625, 0.3207], ["Sb", 0.375, 0.875, 0.3207], ["Sb", 0.625, 0.125, 0.3207], ["Sb", 0.875, 0.375, 0.3207], ["Sb", 0.625, 0.625, 0.3207], ["Sb", 0.875, 0.875, 0.3207], ["Ga", 0.0, 0.0, 0.2749], ["Ga", 0.25, 0.25, 0.2749], ["Ga", 0.0, 0.5, 0.2749], ["Ga", 0.25, 0.75, 0.2749], ["Ga", 0.5, 0.0, 0.2749], ["Ga", 0.75, 0.25, 0.2749], ["Ga", 0.5, 0.5, 0.2749], ["Ga", 0.75, 0.75, 0.2749], ["Sb", 0.125, 0.375, 0.2291], ["Sb", 0.375, 0.125, 0.2291], ["Sb", 0.125, 0.875, 0.2291], ["Sb", 0.375, 0.625, 0.2291], ["Sb", 0.625, 0.375, 0.2291], ["Sb", 0.875, 0.125, 0.2291], ["Sb", 0.625, 0.875, 0.2291], ["Sb", 0.875, 0.625, 0.2291], ["Ga", 0.0, 0.25, 0.1833], ["Ga", 0.25, 0.0, 0.1833], ["Ga", 0.0, 0.75, 0.1833], ["Ga", 0.25, 0.5, 0.1833], ["Ga", 0.5, 0.25, 0.1833], ["Ga", 0.75, 0.0, 0.1833], ["Ga", 0.5, 0.75, 0.1833], ["Ga", 0.75, 0.5, 0.1833], ["Sb", 0.125, 0.125, 0.1374], ["Sb", 0.375, 0.375, 0.1374], ["Sb", 0.125, 0.625, 0.1374], ["Sb", 0.375, 0.875, 0.1374], ["Sb", 0.625, 0.125, 0.1374], ["Sb", 0.875, 0.375, 0.1374], ["Sb", 0.625, 0.625, 0.1374], ["Sb", 0.875, 0.875, 0.1374], ["Ga", 0.0029, 0.9977, 0.0911], ["Ga", 0.2544, 0.2473, 0.0898], ["Ga", 0.0081, 0.4928, 0.0933], ["Ga", 0.2521, 0.7477, 0.0936], ["Ga", 0.4992, 0.999, 0.0909], ["Ga", 0.7534, 0.2511, 0.0895], ["Ga", 0.5043, 0.4944, 0.0902], ["Ga", 0.7507, 0.7488, 0.0923], ["Sb", 0.1348, 0.3798, 0.0449], ["Sb", 0.3725, 0.1163, 0.041], ["Sb", 0.1379, 0.8755, 0.0465], ["Sb", 0.3648, 0.6155, 0.0485], ["Sb", 0.6417, 0.3877, 0.0404], ["Sb", 0.8857, 0.1245, 0.0445], ["Sb", 0.6266, 0.871, 0.0469], ["Sb", 0.893, 0.6298, 0.05], ["Ga", 0.0008, 0.2662, 0.0006], ["Ga", 0.2732, 0.9595, 0.9926], ["Ga", 0.0427, 0.7262, 0.0031], ["Ga", 0.2332, 0.5225, 0.9938], ["Ga", 0.5514, 0.2082, 0.0129], ["Ga", 0.7332, 0.0198, 0.0048], ["Ga", 0.4746, 0.7565, 0.0091], ["Ga", 0.8264, 0.4848, 0.9993], ["O", 0.4747, 0.6185, 0.8632], ["O", 0.2497, 0.396, 0.6354], ["O", 0.1267, 0.6223, 0.9752], ["O", 0.0045, 0.9982, 0.7138], ["O", 0.5851, 0.3607, 0.7707], ["Sc", 0.2419, 0.9512, 0.5963], ["O", 0.393, 0.6448, 0.6639], ["O", 0.3735, 0.3176, 0.8089], ["O", 0.7325, 0.7521, 0.8191], ["O", 0.8219, 0.0763, 0.6589], ["Al", 0.7033, 0.4325, 0.7826], ["O", 0.7751, 0.8042, 0.5029], ["O", 0.3734, 0.7997, 0.7264], ["Al", 0.6393, 0.2677, 0.568], ["Al", 0.9466, 0.3339, 0.6057], ["Sc", 0.4427, 0.8488, 0.5328], ["Al", 0.3663, 0.3141, 0.6254], ["O", 0.9345, 0.801, 0.6645], ["Al", 0.1731, 0.9161, 0.8126], ["Sc", 0.0351, 0.6328, 0.9201], ["O", 0.3891, 0.863, 0.9822], ["O", 0.1423, 0.8321, 0.5824], ["Al", 0.119, 0.6367, 0.6902], ["Al", 0.4259, 0.8214, 0.9321], ["O", 0.57, 0.5521, 0.7062], ["Sc", 0.8268, 0.0992, 0.601], ["Sc", 0.0064, 0.8657, 0.6137], ["O", 0.2666, 0.2912, 0.8951], ["Sc", 0.8623, 0.9074, 0.5385], ["Al", 0.3301, 0.6413, 0.5328], ["Al", 0.1055, 0.1578, 0.8044], ["O", 0.1361, 0.9707, 0.6481], ["Al", 0.724, 0.3989, 0.6417], ["O", 0.9744, 0.9868, 0.5084], ["O", 0.1363, 0.7743, 0.7064], ["O", 0.9248, 0.33, 0.8891], ["Al", 0.7918, 0.8206, 0.6712], ["O", 0.9436, 0.7847, 0.5648], ["Al", 0.9294, 0.4534, 0.676], ["O", 0.953, 0.8272, 0.84], ["O", 0.5688, 0.7426, 0.7635], ["O", 0.2329, 0.5662, 0.8025], ["Sc", 0.3204, 0.5042, 0.6751], ["O", 0.0252, 0.4231, 0.6369], ["Sc", 0.2576, 0.8754, 0.6875], ["O", 0.7819, 0.1187, 0.8028], ["Al", 0.787, 0.593, 0.9166], ["Al", 0.145, 0.4808, 0.615], ["O", 0.1199, 0.6677, 0.8683], ["O", 0.3652, 0.979, 0.5575], ["O", 0.9474, 0.2068, 0.582], ["O", 0.0719, 0.1457, 0.8566], ["Al", 0.8587, 0.2209, 0.7753], ["Al", 0.5362, 0.1135, 0.6189], ["O", 0.9888, 0.5845, 0.6989], ["O", 0.4388, 0.0255, 0.746], ["O", 0.849, 0.3273, 0.6448], ["Al", 0.2432, 0.4869, 0.7595], ["Al", 0.7117, 0.1274, 0.8511], ["Sc", 0.5419, 0.2968, 0.8257], ["Sc", 0.5666, 0.7154, 0.8269], ["O", 0.5452, 0.9733, 0.5062], ["Sc", 0.4679, 0.8797, 0.7763], ["O", 0.0629, 0.4764, 0.9056], ["Sc", 0.2664, 0.7186, 0.7649], ["O", 0.6254, 0.1575, 0.736], ["O", 0.3704, 0.7221, 0.5749], ["Al", 0.4971, 0.1255, 0.7162], ["O", 0.6571, 0.4672, 0.8315], ["O", 0.6517, 0.3394, 0.6813], ["O", 0.6428, 0.0326, 0.885], ["O", 0.918, 0.4292, 0.5671], ["Al", 0.3149, 0.2895, 0.7595], ["Al", 0.6226, 0.7312, 0.9314], ["O", 0.6417, 0.6645, 0.4763], ["O", 0.1359, 0.7866, 0.7941], ["Al", 0.2574, 0.9125, 0.9014], ["O", 0.7927, 0.9509, 0.9591], ["O", 0.0988, 0.1441, 0.4871], ["O", 0.6768, 0.3943, 0.5918], ["Sc", 0.5808, 0.5029, 0.8819], ["O", 0.1564, 0.9245, 0.8647], ["Sc", 0.0475, 0.1055, 0.5485], ["O", 0.8334, 0.1648, 0.7278], ["O", 0.3643, 0.4386, 0.7376], ["Al", 0.6546, 0.0809, 0.7777], ["O", 0.3135, 0.7718, 0.9031], ["Al", 0.6159, 0.8516, 0.6073], ["O", 0.4489, 0.6769, 0.5071], ["Al", 0.0583, 0.2946, 0.7314], ["O", 0.6726, 0.1852, 0.612], ["O", 0.5021, 0.7003, 0.9576], ["Al", 0.9556, 0.3993, 0.9344], ["Sc", 0.7268, 0.8068, 0.7602], ["O", 0.3777, 0.7327, 0.8064], ["Al", 0.8307, 0.7632, 0.8562], ["O", 0.2318, 0.0188, 0.7148], ["O", 0.566, 0.8545, 0.9172], ["O", 0.7487, 0.0304, 0.5516], ["O", 0.5356, 0.7788, 0.6417], ["Sc", 0.9248, 0.5736, 0.7555], ["O", 0.524, 0.8705, 0.8352], ["Al", 0.8716, 0.0412, 0.7057], ["O", 0.5982, 0.7989, 0.5578], ["O", 0.8944, 0.5366, 0.9496], ["O", 0.1371, 0.388, 0.5641], ["O", 0.0221, 0.5642, 0.5051], ["Sc", 0.3505, 0.1542, 0.5578], ["Al", 0.2828, 0.352, 0.8467], ["O", 0.95, 0.9963, 0.5859], ["O", 0.8472, 0.4205, 0.4838], ["O", 0.8454, 0.0624, 0.8766], ["Al", 0.6065, 0.0347, 0.5471], ["O", 0.7464, 0.8613, 0.6254], ["O", 0.9721, 0.7713, 0.9562], ["Al", 0.7624, 0.9836, 0.9075], ["Sc", 0.7901, 0.3726, 0.8617], ["O", 0.072, 0.013, 0.8003], ["Sc", 0.9954, 0.9988, 0.8552], ["Sc", 0.3201, 0.6527, 0.856], ["Al", 0.3015, 0.0498, 0.7583], ["Al", 0.043, 0.7198, 0.8264], ["O", 0.6818, 0.2609, 0.865], ["O", 0.5574, 0.1015, 0.6702], ["O", 0.7995, 0.8479, 0.8975], ["Al", 0.3434, 0.4073, 0.9125], ["O", 0.8968, 0.7344, 0.7557], ["O", 0.7093, 0.7238, 0.6993], ["O", 0.3968, 0.9578, 0.9009], ["O", 0.3705, 0.323, 0.5735], ["O", 0.6387, 0.9422, 0.7702], ["Al", 0.0393, 0.4844, 0.5473], ["O", 0.665, 0.654, 0.8911], ["O", 0.1924, 0.1014, 0.5722], ["Sc", 0.7071, 0.1863, 0.6824], ["O", 0.3751, 0.8753, 0.4762], ["O", 0.4085, 0.2336, 0.7258], ["Al", 0.4015, 0.742, 0.625], ["O", 0.8865, 0.6524, 0.8847], ["O", 0.4405, 0.391, 0.6603], ["O", 0.2238, 0.7238, 0.5096], ["O", 0.7298, 0.4628, 0.9085], ["O", 0.4003, 0.1695, 0.6201], ["O", 0.2826, 0.4872, 0.8712], ["O", 0.6357, 0.1177, 0.9854], ["Sc", 0.5145, 0.7079, 0.6997], ["O", 0.1426, 0.3462, 0.8344], ["O", 0.1835, 0.5855, 0.6493], ["O", 0.8111, 0.9096, 0.7152], ["O", 0.5651, 0.9847, 0.5961], ["Al", 0.1139, 0.0651, 0.6886], ["O", 0.5383, 0.1642, 0.5564], ["O", 0.957, 0.3939, 0.7234], ["Al", 0.2715, 0.3781, 0.5418], ["Sc", 0.0816, 0.7158, 0.5453], ["O", 0.0029, 0.5873, 0.8082], ["O", 0.5793, 0.1359, 0.8187], ["O", 0.005, 0.2247, 0.776], ["Sc", 0.516, 0.3864, 0.7139], ["O", 0.2996, 0.5081, 0.5283], ["O", 0.7894, 0.5135, 0.6673], ["O", 0.7038, 0.2999, 0.5224], ["O", 0.2048, 0.9646, 0.9458], ["O", 0.095, 0.5848, 0.5792], ["O", 0.2991, 0.9417, 0.7925], ["O", 0.093, 0.2021, 0.6948], ["O", 0.4709, 0.3833, 0.8875], ["O", 0.3236, 0.4595, 0.959], ["O", 0.7477, 0.7061, 0.957], ["Al", 0.678, 0.7123, 0.5269], ["Al", 0.7098, 0.5784, 0.7044], ["Sc", 0.0953, 0.2752, 0.8906], ["O", 0.1811, 0.3588, 0.7513], ["O", 0.8126, 0.3457, 0.7968], ["Sc", 0.7732, 0.4547, 0.5416], ["Sc", 0.9824, 0.8338, 0.7204], ["O", 0.2177, 0.5886, 0.7252], ["O", 0.7614, 0.5356, 0.7519], ["O", 0.2834, 0.2602, 0.5109], ["O", 0.2381, 0.1662, 0.7797], ["Al", 0.5267, 0.9479, 0.8786], ["O", 0.8856, 0.3562, 0.9825], ["Al", 0.8398, 0.8139, 0.9476], ["O", 0.0541, 0.2868, 0.9496], ["O", 0.3316, 0.8634, 0.6372], ["O", 0.7288, 0.5989, 0.5491], ["Sc", 0.1136, 0.5063, 0.846]]}, "structure_after_r2scan": {"lattice_angstrom": [[12.272, 0.0, 0.0], [0.0, 12.272, 0.0], [0.0, 0.0, 33.483]], "sites_fractional": [["Ga", 0.009, 0.0362, 0.4575], ["Ga", 0.2074, 0.2209, 0.4636], ["Ga", 0.958, 0.4937, 0.4592], ["Ga", 0.2603, 0.7783, 0.4588], ["Ga", 0.4723, 0.9727, 0.4553], ["Ga", 0.7485, 0.3008, 0.4661], ["Ga", 0.5057, 0.6012, 0.4605], ["Ga", 0.7397, 0.7554, 0.4482], ["Sb", 0.112, 0.3758, 0.4184], ["Sb", 0.364, 0.1286, 0.4167], ["Sb", 0.118, 0.8879, 0.4146], ["Sb", 0.3579, 0.6407, 0.4077], ["Sb", 0.6041, 0.3985, 0.4193], ["Sb", 0.8587, 0.1443, 0.4177], ["Sb", 0.6186, 0.8861, 0.4067], ["Sb", 0.8731, 0.6308, 0.4085], ["Ga", 0.9968, 0.2509, 0.3686], ["Ga", 0.2513, 0.0012, 0.3674], ["Ga", 0.0046, 0.7552, 0.3666], ["Ga", 0.2421, 0.4914, 0.3682], ["Ga", 0.5001, 0.2546, 0.3708], ["Ga", 0.7548, 0.0097, 0.3666], ["Ga", 0.4995, 0.7511, 0.364], ["Ga", 0.7427, 0.4957, 0.368], ["Sb", 0.125, 0.125, 0.3207], ["Sb", 0.375, 0.375, 0.3207], ["Sb", 0.125, 0.625, 0.3207], ["Sb", 0.375, 0.875, 0.3207], ["Sb", 0.625, 0.125, 0.3207], ["Sb", 0.875, 0.375, 0.3207], ["Sb", 0.625, 0.625, 0.3207], ["Sb", 0.875, 0.875, 0.3207], ["Ga", 0.0, 0.0, 0.2749], ["Ga", 0.25, 0.25, 0.2749], ["Ga", 0.0, 0.5, 0.2749], ["Ga", 0.25, 0.75, 0.2749], ["Ga", 0.5, 0.0, 0.2749], ["Ga", 0.75, 0.25, 0.2749], ["Ga", 0.5, 0.5, 0.2749], ["Ga", 0.75, 0.75, 0.2749], ["Sb", 0.125, 0.375, 0.2291], ["Sb", 0.375, 0.125, 0.2291], ["Sb", 0.125, 0.875, 0.2291], ["Sb", 0.375, 0.625, 0.2291], ["Sb", 0.625, 0.375, 0.2291], ["Sb", 0.875, 0.125, 0.2291], ["Sb", 0.625, 0.875, 0.2291], ["Sb", 0.875, 0.625, 0.2291], ["Ga", 0.0, 0.25, 0.1833], ["Ga", 0.25, 0.0, 0.1833], ["Ga", 0.0, 0.75, 0.1833], ["Ga", 0.25, 0.5, 0.1833], ["Ga", 0.5, 0.25, 0.1833], ["Ga", 0.75, 0.0, 0.1833], ["Ga", 0.5, 0.75, 0.1833], ["Ga", 0.75, 0.5, 0.1833], ["Sb", 0.125, 0.125, 0.1374], ["Sb", 0.375, 0.375, 0.1374], ["Sb", 0.125, 0.625, 0.1374], ["Sb", 0.375, 0.875, 0.1374], ["Sb", 0.625, 0.125, 0.1374], ["Sb", 0.875, 0.375, 0.1374], ["Sb", 0.625, 0.625, 0.1374], ["Sb", 0.875, 0.875, 0.1374], ["Ga", 0.0049, 0.9948, 0.0908], ["Ga", 0.2565, 0.2451, 0.0891], ["Ga", 0.0091, 0.4919, 0.0926], ["Ga", 0.2528, 0.7463, 0.0929], ["Ga", 0.4997, 0.9973, 0.0904], ["Ga", 0.7557, 0.2492, 0.0891], ["Ga", 0.5061, 0.4926, 0.0896], ["Ga", 0.7527, 0.7465, 0.0918], ["Sb", 0.135, 0.3761, 0.0437], ["Sb", 0.3726, 0.1117, 0.0389], ["Sb", 0.1369, 0.8705, 0.0445], ["Sb", 0.3634, 0.6106, 0.0475], ["Sb", 0.6424, 0.3828, 0.0385], ["Sb", 0.8847, 0.1186, 0.0435], ["Sb", 0.6256, 0.8662, 0.0457], ["Sb", 0.8921, 0.6253, 0.0477], ["Ga", 0.0008, 0.2591, 0.9998], ["Ga", 0.274, 0.9528, 0.9906], ["Ga", 0.0424, 0.7191, 0.001], ["Ga", 0.2341, 0.5162, 0.9918], ["Ga", 0.5524, 0.2025, 0.0108], ["Ga", 0.7324, 0.0132, 0.0032], ["Ga", 0.4745, 0.7506, 0.0079], ["Ga", 0.8255, 0.4763, 0.9981], ["O", 0.4743, 0.6049, 0.8605], ["O", 0.2472, 0.3812, 0.634], ["O", 0.1264, 0.615, 0.9729], ["O", 0.0014, 0.9823, 0.7111], ["O", 0.5836, 0.3472, 0.7698], ["Sc", 0.2408, 0.9403, 0.5948], ["O", 0.3938, 0.6305, 0.661], ["O", 0.3705, 0.3032, 0.8069], ["O", 0.7315, 0.7409, 0.8172], ["O", 0.8183, 0.0622, 0.6569], ["Al", 0.7022, 0.4186, 0.7814], ["O", 0.7727, 0.797, 0.5003], ["O", 0.3715, 0.7832, 0.7243], ["Al", 0.6361, 0.2565, 0.5658], ["Al", 0.9447, 0.3217, 0.6031], ["Sc", 0.4418, 0.8408, 0.5303], ["Al", 0.364, 0.2995, 0.6241], ["O", 0.9325, 0.7856, 0.6619], ["Al", 0.1707, 0.902, 0.8108], ["Sc", 0.0343, 0.622, 0.9186], ["O", 0.3896, 0.8558, 0.9801], ["O", 0.1403, 0.8234, 0.5798], ["Al", 0.1182, 0.622, 0.6879], ["Al", 0.4247, 0.8104, 0.9306], ["O", 0.5681, 0.5371, 0.7039], ["Sc", 0.8252, 0.0898, 0.599], ["Sc", 0.0042, 0.8546, 0.6115], ["O", 0.2654, 0.2794, 0.8934], ["Sc", 0.8603, 0.8983, 0.5365], ["Al", 0.3304, 0.6329, 0.5306], ["Al", 0.1035, 0.1441, 0.8029], ["O", 0.134, 0.9581, 0.6459], ["Al", 0.7226, 0.3832, 0.6396], ["O", 0.9721, 0.9771, 0.506], ["O", 0.1339, 0.7593, 0.704], ["O", 0.9238, 0.3204, 0.8875], ["Al", 0.7898, 0.8049, 0.6686], ["O", 0.9428, 0.7753, 0.5623], ["Al", 0.9285, 0.4398, 0.6741], ["O", 0.9518, 0.8145, 0.837], ["O", 0.5671, 0.7282, 0.7616], ["O", 0.2317, 0.5526, 0.7998], ["Sc", 0.3195, 0.49, 0.6732], ["O", 0.0224, 0.4106, 0.6346], ["Sc", 0.2565, 0.8606, 0.6861], ["O", 0.778, 0.1054, 0.8008], ["Al", 0.7864, 0.5822, 0.9148], ["Al", 0.1436, 0.4676, 0.6132], ["O", 0.119, 0.6552, 0.866], ["O", 0.3634, 0.9689, 0.5553], ["O", 0.9455, 0.1958, 0.5789], ["O", 0.0696, 0.1327, 0.8549], ["Al", 0.8563, 0.2063, 0.7736], ["Al", 0.5337, 0.1003, 0.617], ["O", 0.9882, 0.5695, 0.6967], ["O", 0.4348, 0.0091, 0.7431], ["O", 0.8466, 0.3108, 0.6416], ["Al", 0.2409, 0.4719, 0.7573], ["Al", 0.7093, 0.1143, 0.8492], ["Sc", 0.5384, 0.2827, 0.8244], ["Sc", 0.5674, 0.7028, 0.8253], ["O", 0.5452, 0.9628, 0.5039], ["Sc", 0.4649, 0.8648, 0.7745], ["O", 0.0628, 0.4655, 0.9039], ["Sc", 0.2643, 0.7025, 0.7632], ["O", 0.6209, 0.1443, 0.7342], ["O", 0.3695, 0.7132, 0.5726], ["Al", 0.4937, 0.11, 0.7141], ["O", 0.6581, 0.4561, 0.83], ["O", 0.6502, 0.3245, 0.6794], ["O", 0.6418, 0.0195, 0.8828], ["O", 0.9167, 0.4165, 0.5644], ["Al", 0.3127, 0.2752, 0.7574], ["Al", 0.6205, 0.7191, 0.93], ["O", 0.6391, 0.6596, 0.4725], ["O", 0.1337, 0.7732, 0.7917], ["Al", 0.256, 0.9003, 0.8995], ["O", 0.7905, 0.9412, 0.9574], ["O", 0.0953, 0.1377, 0.485], ["O", 0.6751, 0.3821, 0.5896], ["Sc", 0.5795, 0.4906, 0.8806], ["O", 0.1545, 0.9104, 0.8629], ["Sc", 0.0454, 0.0938, 0.5465], ["O", 0.8306, 0.1493, 0.7261], ["O", 0.3626, 0.4232, 0.7359], ["Al", 0.6507, 0.0671, 0.7758], ["O", 0.3129, 0.76, 0.9014], ["Al", 0.615, 0.8397, 0.6048], ["O", 0.4471, 0.6707, 0.5038], ["Al", 0.0557, 0.2795, 0.7296], ["O", 0.668, 0.1739, 0.6099], ["O", 0.5004, 0.6905, 0.9565], ["Al", 0.9557, 0.3892, 0.9331], ["Sc", 0.7246, 0.7923, 0.7579], ["O", 0.3746, 0.7209, 0.8046], ["Al", 0.8301, 0.7516, 0.8544], ["O", 0.228, 0.0034, 0.7134], ["O", 0.564, 0.8411, 0.9143], ["O", 0.7477, 0.0229, 0.5492], ["O", 0.534, 0.7682, 0.6393], ["Sc", 0.9234, 0.5575, 0.7535], ["O", 0.5234, 0.8583, 0.8329], ["Al", 0.8686, 0.0259, 0.7037], ["O", 0.5975, 0.7883, 0.5552], ["O", 0.8941, 0.5266, 0.9474], ["O", 0.1375, 0.3805, 0.5625], ["O", 0.021, 0.5551, 0.5037], ["Sc", 0.3474, 0.1434, 0.5556], ["Al", 0.2809, 0.3382, 0.845], ["O", 0.9471, 0.9858, 0.5838], ["O", 0.8447, 0.4118, 0.4813], ["O", 0.8439, 0.0511, 0.8742], ["Al", 0.6055, 0.0248, 0.5449], ["O", 0.7456, 0.8476, 0.6228], ["O", 0.9716, 0.7616, 0.9535], ["Al", 0.7619, 0.9729, 0.9058], ["Sc", 0.788, 0.3605, 0.8606], ["O", 0.0697, 0.9995, 0.7988], ["Sc", 0.993, 0.9851, 0.8535], ["Sc", 0.3196, 0.6404, 0.8543], ["Al", 0.2988, 0.0358, 0.7565], ["Al", 0.0417, 0.7065, 0.8243], ["O", 0.6794, 0.2482, 0.8626], ["O", 0.5546, 0.0864, 0.6682], ["O", 0.8018, 0.8378, 0.8955], ["Al", 0.3418, 0.3959, 0.9104], ["O", 0.8931, 0.7177, 0.7526], ["O", 0.7069, 0.7081, 0.6964], ["O", 0.3951, 0.9464, 0.8982], ["O", 0.3692, 0.3115, 0.5723], ["O", 0.6363, 0.9287, 0.7672], ["Al", 0.0373, 0.4754, 0.5459], ["O", 0.6627, 0.6423, 0.8892], ["O", 0.1907, 0.0895, 0.5699], ["Sc", 0.7039, 0.1708, 0.6809], ["O", 0.3724, 0.8702, 0.4739], ["O", 0.4054, 0.2183, 0.7236], ["Al", 0.4006, 0.7298, 0.6228], ["O", 0.885, 0.6397, 0.882], ["O", 0.4386, 0.376, 0.6588], ["O", 0.2226, 0.714, 0.5073], ["O", 0.7278, 0.452, 0.9069], ["O", 0.3977, 0.1553, 0.6179], ["O", 0.2807, 0.4745, 0.8686], ["O", 0.6375, 0.1127, 0.9832], ["Sc", 0.5134, 0.6938, 0.6974], ["O", 0.1404, 0.3331, 0.833], ["O", 0.1842, 0.5719, 0.647], ["O", 0.8089, 0.8936, 0.7124], ["O", 0.5643, 0.9729, 0.5935], ["Al", 0.1111, 0.0501, 0.6869], ["O", 0.5362, 0.1534, 0.5536], ["O", 0.9547, 0.3785, 0.7211], ["Al", 0.2723, 0.3696, 0.5408], ["Sc", 0.0805, 0.7054, 0.5435], ["O", 0.0026, 0.5742, 0.8058], ["O", 0.5755, 0.1216, 0.8168], ["O", 0.0026, 0.2097, 0.7741], ["Sc", 0.5153, 0.372, 0.7124], ["O", 0.3029, 0.4987, 0.5266], ["O", 0.7881, 0.4976, 0.6654], ["O", 0.7008, 0.2895, 0.52], ["O", 0.2042, 0.9535, 0.9438], ["O", 0.091, 0.5751, 0.5783], ["O", 0.2966, 0.9287, 0.7909], ["O", 0.09, 0.1871, 0.6929], ["O", 0.4683, 0.3708, 0.8839], ["O", 0.3229, 0.454, 0.9559], ["O", 0.7473, 0.6953, 0.9544], ["Al", 0.6762, 0.7032, 0.5235], ["Al", 0.708, 0.563, 0.7023], ["Sc", 0.0938, 0.2621, 0.8896], ["O", 0.1786, 0.3443, 0.749], ["O", 0.8118, 0.3318, 0.7952], ["Sc", 0.7705, 0.4429, 0.5396], ["Sc", 0.9796, 0.8175, 0.7179], ["O", 0.2168, 0.5731, 0.7226], ["O", 0.7592, 0.5199, 0.7497], ["O", 0.2814, 0.252, 0.5095], ["O", 0.2354, 0.1522, 0.7777], ["Al", 0.525, 0.9357, 0.8763], ["O", 0.8868, 0.3487, 0.981], ["Al", 0.8389, 0.8045, 0.9461], ["O", 0.0541, 0.277, 0.9483], ["O", 0.3289, 0.8495, 0.6355], ["O", 0.7263, 0.5878, 0.5443], ["Sc", 0.1123, 0.4936, 0.8445]]}, "definitions": "The barrier for holes is the channel's valence edge less the insulator's, and that for electrons is the insulator's conduction edge less the channel's. By our own rule, the glass's valence edge passes over one filled level for every 20 anions, which in oxides usually puts it 0.2 to 0.7 eV under the highest, and with nitrogen can put it further. Its conduction edge passes over up to as many empty levels that are spread over fewer than ten atoms.", "run_times": ["r²SCAN and HSE06 on the channel's crystal in our DFT code (8 atoms): 64 s on 16 vCPUs (AMD EPYC).", "melt, quench and vibrations of the glass with PET-MAD, 6 runs (120 atoms): 1,468 to 2,858 s each on 4 vCPUs (AMD EPYC, Intel Xeon).", "r²SCAN relaxation of the glass in our DFT code, 6 runs (120 atoms): 139 to 681 s each on 16 vCPUs (AMD EPYC).", "levels of the glass in our DFT code, once with HSE06 and twice with dielectric-dependent PBE0, 6 runs (120 atoms): 236 to 462 s each on 16 vCPUs (AMD EPYC, Intel Xeon).", "melt and quench of the insulator on the channel with PET-MAD, 10 runs (275 atoms): 734 to 2,001 s each on 16 vCPUs (AMD EPYC, Intel Xeon).", "r²SCAN relaxation of the stack in our DFT code, 10 runs (275 atoms): 296 to 465 s each on 16 vCPUs (AMD EPYC, Intel Xeon)."]}